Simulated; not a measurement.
{"formula": "BaTa2O6", "space_group": "C2/m", "property": "band gap", "method": {"name": "HSE06, without phonons or spin–orbit coupling, but for the values that name the coupling", "program": "dft"}, "notes": ["The change that spin–orbit coupling makes to the gap is from HSE06 made self-consistent with it.", "Coordinates of k are in the reciprocal axes of the conventional cell."], "values": {"band_gap_eV": 5.6, "gap_type": "indirect", "valence_top_at": "zone-boundary point k = (0.5, 0.5, 0)", "conduction_bottom_at": "zone-boundary point k = (1, 0, 0)", "least_direct_gap_eV": 5.73, "least_direct_gap_at": "zone-boundary point k = (1, 0, 0)", "band_gap_with_spin_orbit_eV": 5.58, "least_direct_gap_with_spin_orbit_eV": 5.72}, "measured": ["Measured on BaTa2O6 (orthorhombic): band gap 4.1 eV.", "Measured on BaTa2O6 (tetragonal, P4/mbm): band gap 3.8 eV."], "structure": {"cell": {"a": 9.926, "b": 3.901, "c": 7.873, "beta": 112.29}, "sites": [["Ba", "2a", 0, 0, 0], ["Ta", "4i", 0.1729, 0, 0.6098], ["O", "4i", 0.0061, 0, 0.6636], ["O", "4i", 0.3028, 0, 0.4394], ["O", "4i", 0.3097, 0, 0.8426]], "relaxed_in": "r²SCAN", "starting_structure": "a calculated one from the Alexandria database"}, "ground_state": {"method": "r²SCAN", "program": "dft", "energy_above_hull_meV_per_atom": 66, "band_gap_eV": 4.51, "band_gap_with_spin_orbit_eV": 4.49, "magnetic_order": "none"}, "notes_on_the_results": {"notes": ["The remaining notes are on the crystal's structure and ground state.", "The crystal lies 66 meV per atom above another structure of this formula, one built by analogy with a form of BaNb₂O₆, in space group Pbam."], "on_the_method": {"known_error": "In our tests on 35 oxides of early transition metals to which it gave over 4 eV, HSE06's gap was always wider than the measured one, mostly an edge of absorption, by 1.0 eV on average."}}, "run_times": {"this_property": ["HSE06 single point with band energies, 2 runs (9 atoms): 10 s (30 k-points, bands at 2 k-points) and 17 s (36 k-points, bands at 7 k-points) on 16 vCPUs (AMD EPYC).", "HSE06+SOC single point with band energies (9 atoms, 30 k-points, bands at 2 k-points): 80 s on 16 vCPUs (AMD EPYC).", "Together these used 29 vCPU-minutes."]}}